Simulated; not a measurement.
{"formula": "C3H7N3O5", "space_group": "C2/c", "property": "Bader charges", "method": {"name": "r²SCAN+rVV10, with Bader's analysis of the density", "program": "our DFT code", "known_error": "In our tests on over 100 crystals, our DFT code's and VASP's mean charges of an element differed by 0.01 e in the median, and by about 0.3 e at most, in perchlorates, where our DFT code's match a calculation with all the electrons."}, "notes": ["Sites are numbered by element in the order of the structure's list, and are given only where an element's atoms differ by 0.05 e or more.", "A Bader charge is not an oxidation state: in a salt it's usually smaller, and in an alloy it also counts how the atoms share the space.", "Our own script averages the atoms' charges, and gives any maximum of the density on a bond between two like atoms of a non-metal or metalloid to those atoms.", "The remaining notes are on the crystal's structure and ground state.", "In a crystal of molecules, the gap in r²SCAN+rVV10 was typically 35 to 45% narrower than by G₀W₀ in our tests."], "structure": {"cell": {"a": 11.784, "b": 6.654, "c": 8.442, "beta": 113.85}, "sites": [["C", "4e", 0, -0.0006, 0.25], ["C", "8f", 0.0753, 0.312, 0.3993], ["H", "4e", 0, 0.5607, 0.25], ["H", "8f", 0.1298, 0.0226, 0.4978], ["H", "8f", 0.1895, 0.3075, 0.0858], ["H", "8f", 0.2341, 0.3238, 0.7495], ["O", "4e", 0, 0.8157, 0.25], ["O", "8f", 0.1409, 0.4059, 0.5295], ["O", "8f", 0.1977, 0.1744, 0.1363], ["N", "4e", 0, 0.4068, 0.25], ["N", "8f", 0.0726, 0.1074, 0.3928]], "relaxed_in": "r²SCAN+rVV10", "starting_structure": "a measured one from the Crystallography Open Database"}, "values": {"mean_charges_e": {"C": 2.04, "H": 0.6, "O": -1.25, "N": -1.35}, "charges_of_unlike_sites_e": {"H1": 0.56, "H2": 0.56, "H3": 0.62, "H4": 0.63}, "mean_basin_volumes_Å3": {"C": 3.9, "H": 2.0, "O": 17.5, "N": 12.7}}, "ground_state": {"method": "r²SCAN+rVV10", "program": "our DFT code", "energy_above_hull_meV_per_atom": 24, "magnetic_order": "none"}, "notes_on_the_results": {"notes": ["The remaining notes are on the crystal's structure and ground state.", "Its volume ends 5% smaller than in the measured structure from which it began. The calculation leaves out thermal and zero-point expansion."]}, "run_times": {"this_property": ["Our DFT code, r²SCAN+rVV10 single point with Bader charges (36 atoms, 144 k-points): 16 s on 16 vCPUs (AMD EPYC)."]}}